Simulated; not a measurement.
{"formula": "CoTi6N4", "space_group": "Cmcm", "property": "magnetic ground state among collinear orders", "method": {"name": "r²SCAN", "program": "dft", "known_error": "On metals of V to Ni other than oxides and halides in our tests, it told rightly whether a magnet has a net moment or is an antiferromagnet in 82 of 96, made strong magnets' net moments 14% too large on average, and gave moments to 13 of 22 that have no magnetic order. Its competing phases and elements may have used any of our builds. Put on one zero, their energies agreed within 0.13 meV per atom in nine of ten, but about one magnetic run in fifty ended in another state."}, "notes": ["The moments are spins alone, and a site's is that within a sphere whose radius is about 0.4 of its atom's shortest bond.", "A label such as Ti2 counts that element's sites, in the structure's order.", "The polarisation is averaged over about 0.1 eV.", "Moments that are too large can reverse the polarisation's sign, as they do in iron.", "In our tests r²SCAN made most magnetic metals' net moments too large, a few by over half. A weak moment can be several times too large, and even a large one may not be real."], "caution": "Some of these results are doubtful; see the notes after them.", "values": {"magnetic_order": "ferromagnetic", "kind_of_order_is_decided_in_this_method": false, "net_moment_μB_per_formula_unit": 0.53, "magnetisation_T": 0.052, "site_moments_μB": {"Co": 0.7, "Ti2": -0.05, "Ti3": 0.03, "Ti4": -0.03}, "spin_polarisation_at_fermi_level_percent": 5, "list_of_orders": [{"order": "parallel spins", "energy_meV_per_magnetic_atom": 0}, {"order": "spins opposed in none of the Co–Co pairs at 5.28 Å and half at 8.22 Å", "energy_meV_per_magnetic_atom": 0.1}, {"order": "spins opposed in none of the Co–Co pairs at 5.28 Å and all at 8.22 Å", "energy_meV_per_magnetic_atom": 1.0}, {"order": "spins opposed in all of the Co–Co pairs at 5.28 Å and all at 8.22 Å", "energy_meV_per_magnetic_atom": 4.4}]}, "structure": {"cell": {"a": 2.998, "b": 10.122, "c": 15.763}, "sites": [["Co", "4c", 0, 0.1624, 0.25], ["Ti", "4a", 0, 0, 0], ["Ti", "4c", 0, 0.8453, 0.25], ["Ti", "8f", 0, 0.2762, 0.0802], ["Ti", "8f", 0, 0.4586, 0.6537], ["N", "8f", 0, 0.0925, 0.6214], ["N", "8f", 0, 0.3626, 0.54]], "relaxed_in": "r²SCAN", "starting_structure": "a calculated one from the Alexandria database"}, "ground_state": {"method": "r²SCAN", "program": "dft", "energy_above_hull_meV_per_atom": 19}, "notes_on_the_results": {"notes": ["By their coarse meshes of k-points, the list's energies can be several meV off.", "The magnetic order is undecided, since the lowest states are too close to rank with confidence. One of them has opposed spins and no net moment, and the values are for another.", "This is the lowest state found from 15 collinear starts. The list's distances and energies, per Co, are from rougher runs with fewer k-points, on the structure relaxed from parallel spins. With the two compared states relaxed and with the full k-points, the best other state lies within 0.1 meV per Co of it. The list leaves out further states, from +4.4 up."]}}